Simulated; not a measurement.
{"material": "Pt(001) on YF₃(111) (β-YF₃ structure)", "family": "metal films on oxides and halides", "design": {"metal": "Pt(001)", "substrate": "YF3(111)"}, "interface": "Pt(001) on YF₃(111) (β-YF₃ structure)", "metal_structure": "fcc", "model": "A clean film on a clean face, at 0 K. It is strained to a common cell with at least six of its atoms to a layer, and never to a smaller one or a multiple of that, even where the two lattices match, so it usually meets the face at many different sites. The work of adhesion is the work to part them, or twice the metal's surface energy if that is less. The contact angle follows from it by the Young–Dupré equation.", "method": "r²SCAN+rVV10 with PAW at 450 eV, in the DFT code. The learned potential PET-MAD searched for the face's reconstruction and the film's placing, and DFT relaxed the lowest that it found, with the ceramic's lower half held and the film's outer layers rigid. There is no dipole correction. Each material's crystal and surface energy, and an insulator's band edges, were calculated once beforehand, and aren't among this design's timed runs.", "check_against_measurements": {"summary": "The work of adhesion was compared with published wetting, mostly read at second hand (Harding 1970, Ogino 1973, Li 1992, Gladkikh 2015, and others). Nearly all is of liquid drops, whose works were divided by 0.78, the median ratio of the liquids' measured tensions to the calculated surface energies. On 46 pairs, changes were 0.73 J/m² off, against 0.84 for predicting none, but changes of substrate alone were no better than predicting none, and Fe, Co and Ni on silica came out about 1 J/m² too low. So the least change is supported only for a change of metal. A single contact angle, fitted to all pairs, does better, at 0.60. Pairs that reacted in the laboratory were left out, though some are allowed here, such as Ti on MgO. The angle was not scored, and the height and the barrier are unchecked. Three pairs that were found later, on Y₂O₃ and BaTiO₃, were missed by 0.4 to 0.6 J/m², and leave those figures nearly as they are. Only 16 of the listed crystals were compared, so the rest are unchecked, as are films of Sb, Bi and compounds.", "properties": {"work of adhesion": {"bar": "missed, with an error in a change of 0.73 J/m² where at most 0.45 was allowed, and 73% of signs right where 80% were needed", "least_change_taken_as_resolved": "0.8 J/m²"}}, "failed": {"a work of adhesion's change between two substrates": "an error in a change of 0.68 J/m², against a bar of 0.45 and 0.60 for predicting no change"}}, "work_of_adhesion_J_per_m2": 0.61, "work_to_part_J_per_m2": 0.61, "work_to_part_before_sides_relax_J_per_m2": 0.78, "work_to_part_by_PET_MAD_J_per_m2": 0.25, "given_back_as_sides_relax_J_per_m2": {"film": 0.06, "ceramic": 0.12}, "contact_angle_degrees": 139, "metal_surface_energy_J_per_m2": 2.5, "ceramic_surface_energy_mean_of_both_faces_J_per_m2": 0.97, "first_layer_above_highest_ceramic_atom_angstrom": 1.89, "first_layer_to_nearest_ceramic_atom": {"Pt–F": {"least_angstrom": 2.24, "mean_angstrom": 2.8, "film_atoms": 15, "film_atoms_near_the_least": 5, "near_means_within_angstrom": 0.35}, "Pt–Y": {"least_angstrom": 3.01, "mean_angstrom": 3.67, "film_atoms": 15, "film_atoms_near_the_least": 3, "near_means_within_angstrom": 0.35}}, "in_the_top_angstrom_of_a_cell_of_the_bare_face": "4 F", "area_angstrom2": 119.0, "film_principal_strains": [0.0665, -0.0342], "angle_as_laid_between_film_shortest_in_plane_bond_and_face_shortest_repeat_degrees": 20.5, "k_mesh": [3, 2, 1], "electron_barrier_with_HSE06_edges_eV": 5.06, "ceramic_HSE06_gap_on_its_mesh_eV": 10.32, "barrier_range_over_the_middle_atoms_eV": 0.62, "barrier_definition": "The bulk's HSE06 conduction edge, lined up on the electrostatic potential at the slab's middle atoms, less the slab's r²SCAN+rVV10 Fermi level. The range is the span of those atoms' line-ups. That span is between single sites of a thin, relaxed slab, and isn't the mean's error. In 173 test designs the innermost atoms alone moved the mean by at most about 0.25 eV.", "bulk_HSE06_and_r2SCAN_edges_seconds_on_16_CPUs": 31, "crystals": ["YF₃ is indexed in Pnma, with a = 6.364 Å, b = 6.838 Å, c = 4.347 Å, as DFT relaxed it. It started from the Crystallography Open Database's entry 4124705, which PET-MAD relaxed first."], "structure_relaxed_by_PET_MAD": {"cell_angstrom": [[2.452, 7.723, 0.0], [-12.963, 7.723, 0.0], [0.0, 0.0, 28.122]], "elements": ["F", "F", "F", "F", "F", "F", "F", "F", "Y", "Y", "F", "F", "F", "F", "Y", "Y", "Y", "Y", "F", "F", "F", "F", "Y", "Y", "F", "F", "F", "F", "F", "F", "F", "F", "F", "F", "F", "F", "F", "F", "F", "F", "Y", "Y", "F", "F", "F", "F", "Y", "Y", "Y", "Y", "F", "F", "F", "F", "Y", "Y", "F", "F", "F", "F", "F", "F", "F", "F", "F", "F", "F", "F", "F", "F", "F", "F", "Y", "Y", "F", "F", "F", "F", "Y", "Y", "Y", "Y", "F", "F", "F", "F", "Y", "Y", "F", "F", "F", "F", "F", "F", "F", "F", "Pt", "Pt", "Pt", "Pt", "Pt", "Pt", "Pt", "Pt", "Pt", "Pt", "Pt", "Pt", "Pt", "Pt", "Pt", "Pt", "Pt", "Pt", "Pt", "Pt", "Pt", "Pt", "Pt", "Pt", "Pt", "Pt", "Pt", "Pt", "Pt", "Pt", "Pt", "Pt", "Pt", "Pt", "Pt", "Pt", "Pt", "Pt", "Pt", "Pt", "Pt", "Pt", "Pt", "Pt", "Pt", "Pt", "Pt", "Pt", "Pt", "Pt", "Pt", "Pt", "Pt", "Pt", "Pt", "Pt", "Pt", "Pt", "Pt", "Pt"], "positions_angstrom": [[-0.987, 6.795, 5.5], [-8.694, 6.795, 5.5], [-4.202, 9.052, 5.818], [-11.909, 9.052, 5.818], [-0.97, 3.662, 6.091], [-6.226, 11.386, 6.091], [-3.184, 5.338, 6.112], [-8.44, 13.062, 6.112], [-2.946, 7.451, 6.529], [-10.653, 7.451, 6.529], [-5.092, 3.462, 6.693], [-10.348, 11.185, 6.693], [-1.115, 8.984, 6.56], [-8.822, 8.984, 6.56], [0.453, 7.324, 7.004], [-7.254, 7.324, 7.004], [-2.931, 3.373, 7.166], [-8.186, 11.096, 7.166], [-1.232, 1.601, 7.388], [-6.487, 9.324, 7.388], [-5.026, 6.955, 7.369], [-10.282, 14.678, 7.369], [0.62, 2.959, 7.475], [-4.636, 10.682, 7.475], [0.86, 5.274, 7.773], [-6.847, 5.274, 7.773], [-1.487, 6.739, 8.098], [-9.194, 6.739, 8.098], [-3.244, 8.944, 8.188], [-10.951, 8.944, 8.188], [-1.248, 3.982, 8.595], [-6.503, 11.705, 8.595], [-3.598, 4.926, 8.676], [-8.853, 12.649, 8.676], [0.817, 7.484, 9.17], [-6.89, 7.484, 9.17], [-3.288, 2.166, 9.217], [-8.543, 9.89, 9.217], [-5.745, 3.548, 9.325], [-11.0, 11.272, 9.325], [-5.464, 5.787, 9.659], [-10.72, 13.51, 9.659], [0.08, 1.859, 9.786], [-5.176, 9.582, 9.786], [-3.614, 7.111, 9.885], [-11.321, 7.111, 9.885], [-1.919, 5.578, 10.058], [-7.174, 13.301, 10.058], [-2.996, 9.298, 10.392], [-10.712, 9.294, 10.403], [-1.287, 7.764, 10.602], [-9.0, 7.765, 10.616], [0.287, 5.294, 10.673], [-7.432, 5.296, 10.666], [-1.891, 1.393, 10.813], [-7.145, 9.12, 10.801], [-1.584, 3.597, 11.159], [-6.854, 11.321, 11.149], [-4.048, 4.967, 11.276], [-9.295, 12.676, 11.276], [1.987, 7.38, 11.331], [-5.77, 7.37, 11.351], [-1.307, 9.997, 11.791], [-9.019, 9.972, 11.833], [-3.654, 10.912, 11.893], [-11.359, 10.892, 11.935], [-1.647, 5.898, 12.286], [-9.347, 5.894, 12.317], [-3.419, 8.146, 12.345], [-11.118, 8.152, 12.419], [-0.522, 1.891, 12.734], [-5.795, 9.6, 12.697], [-0.255, 4.174, 12.977], [-5.497, 11.867, 12.968], [0.099, 7.939, 13.012], [-7.639, 7.931, 13.148], [1.631, 5.49, 13.093], [-6.103, 5.509, 13.123], [-4.398, 3.845, 13.328], [-9.649, 11.574, 13.328], [2.267, 7.553, 13.525], [-5.44, 7.559, 13.534], [-3.772, 6.011, 13.922], [-9.035, 13.707, 13.933], [-2.244, 3.753, 13.829], [-7.516, 11.428, 13.802], [-1.902, 7.461, 13.904], [-9.651, 7.413, 13.974], [-1.632, 9.608, 14.356], [-9.471, 9.604, 14.44], [-3.945, 11.15, 14.421], [-11.665, 11.193, 14.514], [-0.552, 5.8, 14.556], [-8.32, 5.726, 14.622], [-3.835, 8.392, 14.768], [-11.675, 8.302, 14.929], [-8.68, 12.342, 16.874], [-7.725, 14.872, 16.955], [-10.763, 15.951, 16.793], [-13.319, 17.006, 16.825], [-16.105, 17.976, 16.899], [-18.94, 18.988, 16.885], [-6.608, 17.385, 16.69], [-10.032, 18.606, 16.789], [-12.647, 19.614, 16.852], [-15.281, 20.494, 16.817], [-17.862, 21.54, 16.751], [-11.343, 13.346, 16.855], [-14.27, 14.468, 16.869], [-14.571, 23.067, 16.841], [-17.089, 24.105, 16.713], [-7.722, 10.533, 18.764], [-6.833, 13.107, 18.746], [-9.642, 14.163, 18.738], [-12.388, 15.197, 18.717], [-15.15, 16.209, 18.737], [-17.921, 17.228, 18.754], [-5.995, 15.681, 18.752], [-8.799, 16.737, 18.643], [-11.565, 17.778, 18.746], [-14.34, 18.777, 18.766], [-17.094, 19.79, 18.736], [-8.026, 19.258, 18.695], [-10.775, 20.354, 18.739], [-13.558, 21.379, 18.759], [-16.29, 22.362, 18.731], [-8.674, 12.358, 20.659], [-7.857, 14.932, 20.659], [-10.613, 15.962, 20.659], [-13.369, 16.992, 20.659], [-16.125, 18.022, 20.659], [-18.881, 19.051, 20.659], [-7.04, 17.507, 20.659], [-9.796, 18.536, 20.659], [-12.552, 19.566, 20.659], [-15.308, 20.596, 20.659], [-18.064, 21.626, 20.659], [-11.43, 13.388, 20.659], [-14.186, 14.417, 20.659], [-14.49, 23.17, 20.659], [-17.246, 24.2, 20.659], [-7.705, 10.556, 22.622], [-6.888, 13.13, 22.622], [-9.644, 14.16, 22.622], [-12.4, 15.19, 22.622], [-15.155, 16.22, 22.622], [-17.911, 17.249, 22.622], [-6.07, 15.705, 22.622], [-8.826, 16.734, 22.622], [-11.582, 17.764, 22.622], [-14.338, 18.794, 22.622], [-17.094, 19.824, 22.622], [-8.009, 19.309, 22.622], [-10.765, 20.338, 22.622], [-13.521, 21.368, 22.622], [-16.277, 22.398, 22.622]]}, "structure_relaxed_by_DFT": {"cell_angstrom": [[2.452, 7.723, 0.0], [-12.963, 7.723, 0.0], [0.0, 0.0, 28.122]], "elements": ["F", "F", "F", "F", "F", "F", "F", "F", "Y", "Y", "F", "F", "F", "F", "Y", "Y", "Y", "Y", "F", "F", "F", "F", "Y", "Y", "F", "F", "F", "F", "F", "F", "F", "F", "F", "F", "F", "F", "F", "F", "F", "F", "Y", "Y", "F", "F", "F", "F", "Y", "Y", "Y", "Y", "F", "F", "F", "F", "Y", "Y", "F", "F", "F", "F", "F", "F", "F", "F", "F", "F", "F", "F", "F", "F", "F", "F", "Y", "Y", "F", "F", "F", "F", "Y", "Y", "Y", "Y", "F", "F", "F", "F", "Y", "Y", "F", "F", "F", "F", "F", "F", "F", "F", "Pt", "Pt", "Pt", "Pt", "Pt", "Pt", "Pt", "Pt", "Pt", "Pt", "Pt", "Pt", "Pt", "Pt", "Pt", "Pt", "Pt", "Pt", "Pt", "Pt", "Pt", "Pt", "Pt", "Pt", "Pt", "Pt", "Pt", "Pt", "Pt", "Pt", "Pt", "Pt", "Pt", "Pt", "Pt", "Pt", "Pt", "Pt", "Pt", "Pt", "Pt", "Pt", "Pt", "Pt", "Pt", "Pt", "Pt", "Pt", "Pt", "Pt", "Pt", "Pt", "Pt", "Pt", "Pt", "Pt", "Pt", "Pt", "Pt", "Pt"], "positions_angstrom": [[-0.987, 6.795, 5.5], [-8.694, 6.795, 5.5], [-4.202, 9.052, 5.818], [-11.909, 9.052, 5.818], [-0.97, 3.662, 6.091], [-6.226, 11.386, 6.091], [-3.184, 5.338, 6.112], [-8.44, 13.062, 6.112], [-2.946, 7.451, 6.529], [-10.653, 7.451, 6.529], [-5.092, 3.462, 6.693], [-10.348, 11.185, 6.693], [-1.115, 8.984, 6.56], [-8.822, 8.984, 6.56], [0.453, 7.324, 7.004], [-7.254, 7.324, 7.004], [-2.931, 3.373, 7.166], [-8.186, 11.096, 7.166], [-1.232, 1.601, 7.388], [-6.487, 9.324, 7.388], [-5.026, 6.955, 7.369], [-10.282, 14.678, 7.369], [0.62, 2.959, 7.475], [-4.636, 10.682, 7.475], [0.86, 5.274, 7.773], [-6.847, 5.274, 7.773], [-1.487, 6.739, 8.098], [-9.194, 6.739, 8.098], [-3.244, 8.944, 8.188], [-10.951, 8.944, 8.188], [-1.248, 3.982, 8.595], [-6.503, 11.705, 8.595], [-3.598, 4.926, 8.676], [-8.853, 12.649, 8.676], [0.817, 7.484, 9.17], [-6.89, 7.484, 9.17], [-3.288, 2.166, 9.217], [-8.543, 9.89, 9.217], [-5.745, 3.548, 9.325], [-11.0, 11.272, 9.325], [-5.464, 5.787, 9.659], [-10.72, 13.51, 9.659], [0.08, 1.859, 9.786], [-5.176, 9.582, 9.786], [-3.614, 7.111, 9.885], [-11.321, 7.111, 9.885], [-1.919, 5.578, 10.058], [-7.174, 13.301, 10.058], [-2.988, 9.295, 10.385], [-10.706, 9.291, 10.398], [-1.284, 7.757, 10.587], [-8.999, 7.761, 10.595], [0.287, 5.291, 10.675], [-7.431, 5.29, 10.664], [-1.89, 1.381, 10.818], [-7.147, 9.107, 10.809], [-1.588, 3.59, 11.14], [-6.858, 11.314, 11.126], [-4.048, 4.955, 11.255], [-9.304, 12.667, 11.259], [1.988, 7.369, 11.321], [-5.764, 7.366, 11.336], [-1.304, 9.997, 11.775], [-9.02, 9.975, 11.81], [-3.65, 10.907, 11.869], [-11.36, 10.886, 11.922], [-1.664, 5.892, 12.259], [-9.36, 5.896, 12.279], [-3.419, 8.146, 12.31], [-11.124, 8.155, 12.39], [-0.526, 1.884, 12.715], [-5.788, 9.598, 12.68], [-0.251, 4.174, 12.938], [-5.489, 11.874, 12.916], [0.094, 7.941, 12.967], [-7.647, 7.947, 13.072], [1.645, 5.475, 13.076], [-6.088, 5.508, 13.076], [-4.396, 3.847, 13.307], [-9.645, 11.568, 13.311], [2.267, 7.546, 13.513], [-5.455, 7.562, 13.524], [-3.776, 6.02, 13.886], [-9.025, 13.706, 13.891], [-2.24, 3.763, 13.796], [-7.506, 11.43, 13.749], [-1.911, 7.459, 13.871], [-9.649, 7.413, 13.944], [-1.639, 9.6, 14.291], [-9.481, 9.602, 14.38], [-3.946, 11.151, 14.371], [-11.708, 11.157, 14.481], [-0.525, 5.823, 14.482], [-8.282, 5.747, 14.525], [-3.851, 8.417, 14.703], [-11.662, 8.29, 14.894], [-8.659, 12.307, 16.825], [-7.694, 14.833, 16.899], [-10.765, 15.981, 16.745], [-13.338, 17.003, 16.77], [-16.073, 17.999, 16.817], [-18.897, 18.96, 16.827], [-6.69, 17.354, 16.704], [-10.029, 18.624, 16.716], [-12.63, 19.604, 16.779], [-15.284, 20.525, 16.77], [-17.899, 21.531, 16.728], [-11.343, 13.371, 16.815], [-14.268, 14.466, 16.813], [-14.494, 23.075, 16.8], [-17.105, 24.088, 16.696], [-7.687, 10.51, 18.693], [-6.817, 13.069, 18.682], [-9.62, 14.156, 18.659], [-12.389, 15.196, 18.655], [-15.138, 16.212, 18.679], [-17.889, 17.206, 18.673], [-5.987, 15.658, 18.696], [-8.809, 16.732, 18.56], [-11.566, 17.777, 18.68], [-14.32, 18.774, 18.688], [-17.075, 19.778, 18.67], [-8.01, 19.251, 18.619], [-10.766, 20.356, 18.663], [-13.539, 21.366, 18.691], [-16.264, 22.349, 18.675], [-8.659, 12.345, 20.544], [-7.842, 14.92, 20.544], [-10.598, 15.95, 20.544], [-13.354, 16.979, 20.544], [-16.11, 18.009, 20.544], [-18.866, 19.039, 20.544], [-7.025, 17.494, 20.544], [-9.781, 18.524, 20.544], [-12.537, 19.554, 20.544], [-15.293, 20.583, 20.544], [-18.049, 21.613, 20.544], [-11.415, 13.375, 20.544], [-14.171, 14.405, 20.544], [-14.475, 23.158, 20.544], [-17.231, 24.188, 20.544], [-7.69, 10.543, 22.507], [-6.872, 13.118, 22.507], [-9.628, 14.147, 22.507], [-12.384, 15.177, 22.507], [-15.14, 16.207, 22.507], [-17.896, 17.237, 22.507], [-6.055, 15.692, 22.507], [-8.811, 16.722, 22.507], [-11.567, 17.752, 22.507], [-14.323, 18.781, 22.507], [-17.079, 19.811, 22.507], [-7.994, 19.296, 22.507], [-10.75, 20.326, 22.507], [-13.506, 21.356, 22.507], [-16.262, 22.385, 22.507]]}, "run_times": ["search of a film's placings with PET-MAD (156 atoms): 156 s on 16 vCPUs (AMD EPYC).", "r²SCAN+rVV10 relaxation of a slab, 5 runs (60 to 156 atoms): 57 to 462 s each on 16 vCPUs (AMD EPYC).", "r²SCAN+rVV10 levels of a slab (156 atoms): 103 s on 16 vCPUs (AMD EPYC)."]}